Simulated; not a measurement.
{"formula": "Cs4KAu5", "space_group": "P4/mmm", "property": "Mössbauer parameters", "of": {"nucleus": "197Au"}, "method": {"name": "r²SCAN", "program": "dft", "known_error": "Those of linear gold(I) were 11 to 38% too small, and those of square-planar gold(III) up to 1.9 mm/s off, most of all where the measured one is near zero."}, "notes": ["Spin–orbit coupling is left out, which can move the gradients at and beside Au. In our tests it moved some heavy elements' by next to nothing, and Bi's in Bi₂Se₃ by over half.", "The line was fitted to shifts from −1.47 to +2.45 mm/s, so one outside that range may be further off.", "The remaining notes are on the crystal's structure and ground state.", "In an intermetallic compound, boride, carbide or silicide of a transition metal, the gap in r²SCAN can be too wide as well as too narrow."], "values": {"sites": {"Au1": {"isomer_shift_mm_per_s": null, "quadrupole_splitting_mm_per_s": 0.1, "Vzz_1e21_V_per_m2": 0.92, "asymmetry": 0, "Vzz_axis": "along c"}, "Au2": {"isomer_shift_mm_per_s": null, "quadrupole_splitting_mm_per_s": -1.27, "Vzz_1e21_V_per_m2": -12.0, "asymmetry": 0, "Vzz_axis": "along c (towards a neighbouring Au)"}, "Au3": {"isomer_shift_mm_per_s": null, "quadrupole_splitting_mm_per_s": 0.08, "Vzz_1e21_V_per_m2": 0.8, "asymmetry": 0, "Vzz_axis": "along c"}}}, "structure": {"cell": {"a": 4.226, "c": 20.787}, "sites": [["Cs", "2g", 0, 0, 0.1878], ["Cs", "2g", 0, 0, 0.3961], ["K", "1a", 0, 0, 0], ["Au", "1d", 0.5, 0.5, 0.5], ["Au", "2h", 0.5, 0.5, 0.0744], ["Au", "2h", 0.5, 0.5, 0.2922]], "relaxed_in": "r²SCAN", "starting_structure": "a calculated one from the Alexandria database"}, "ground_state": {"method": "r²SCAN", "program": "dft", "energy_above_hull_meV_per_atom": 12, "magnetic_order": "none"}, "notes_on_the_results": {"notes": ["The parameters are for atoms at rest. Velocities are for the γ ray of 77.3 keV. The splitting has the sign of eQVzz, for the ground level's tabulated quadrupole moment Q of +547 mb (Stone, IAEA, INDC(NDS)-0833, 2021). A site's number counts its element's sites in the structure's order.", "At Au1 the isomer shift comes out as +8.44 mm/s.", "At Au2 the isomer shift comes out as +7.79 mm/s.", "At Au3 the isomer shift comes out as +8.43 mm/s.", "By Löwdin's projections in the DFT code, Au1's d orbitals hold 9.82 electrons, and dxy + dx²−y² − (dxz + dyz)/2 − dz² is 0.00, with z along the axis of Vzz; Au2's d orbitals hold 9.88 electrons, and dxy + dx²−y² − (dxz + dyz)/2 − dz² is +0.01, with z along the axis of Vzz; Au3's d orbitals hold 9.82 electrons, and dxy + dx²−y² − (dxz + dyz)/2 − dz² is 0.00, with z along the axis of Vzz. These counts move charge from anions to cations, so they compare only between sites with like neighbours, and to about 0.03 electron. A positive imbalance makes Vzz more positive, but uneven p orbitals, which aren't counted, often outweigh it.", "The isomer shift is against a source in Pt, from the density at the nucleus by a straight line that is fitted to the measured shifts of 12 sites. It misses those by nearly a fifth of their range, so the shift isn't given as a value."]}, "run_times": {"this_property": ["r²SCAN single point with electric field gradients (10 atoms, 98 k-points): 20 s on 4 vCPUs (Intel Xeon).", "r²SCAN single point (10 atoms, 98 k-points): 17 s on 4 vCPUs (Intel Xeon).", "Together these used 2.5 vCPU-minutes."]}}